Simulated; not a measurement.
{"formula": "Cd8Te7Se", "space_group": "F-43m", "property": "point defect", "of": {"defect": "interstitial H"}, "method": {"name": "HSE06 supercell at one k-point, with the atoms relaxed from where r²SCAN+rVV10 left them after a search in PBEsol, and corrected for its size, with r²SCAN+rVV10's changes of energy in a larger supercell of 128 atoms", "program": "VASP 6.6.1, with our DFT code for the band gap and the permittivities, and pydefect 0.10.1 for the correction", "known_error": "Hydrogen's levels were 0.09 eV from measured ones on average in eight semiconductors; those tests had no larger supercell and no relaxation in the hybrid."}, "notes": ["Charges from +1 to −1 were calculated, in a supercell of 64 atoms whose images lie 12.9 Å apart. There, at one mean-value k-point, away from Γ, VASP relaxed 18 defect structures with PBEsol, and then, with r²SCAN+rVV10, the best at each charge that the defect held. A relaxation stops, often at its first step in the second functional, once it is predicted to gain under 4 meV more in the first or 8 meV in the second, and that gain is counted. One that runs out of steps may have up to 50 meV left. The size correction (after Kumagai and Oba) uses a static permittivity of 10.5.", "Only its likeliest places were calculated, so a lower one may have been missed. Only the nearest neighbours are listed, so longer bonds may be left out.", "The remaining notes are on the crystal's structure and ground state.", "Without spin–orbit coupling, a narrow gap in r²SCAN+rVV10 of a compound of Sb, Te, Hg or Tl can be too wide as well as too narrow.", "With spin–orbit coupling a gap in r²SCAN+rVV10 is usually too narrow, so it needn't be nearer the real one than the gap without."], "caution": "Some of these results are doubtful; see the notes after them.", "values": {"host_band_gap_eV": 1.4, "stable_charges": [1, -1], "further_charges_may_be_stable": true, "transition_levels": [{"charges": "+1/-1", "above_valence_band_eV": 1.3, "below_conduction_band_eV": 0.1}]}, "structure": {"cell": {"a": 12.931}, "sites": [["Cd", "16e", 0.1254, 0.1254, 0.1254], ["Cd", "16e", 0.6201, 0.6201, 0.6201], ["Te", "4a", 0, 0, 0], ["Te", "24g", 0.5011, 0.25, 0.25], ["Se", "4b", 0.5, 0.5, 0.5]], "relaxed_in": "r²SCAN+rVV10", "starting_structure": "an ordered model of a disordered alloy, made by putting other elements into a structure from the Materials Project or the Crystallography Open Database and relaxing it with the learned potential PET-OMat"}, "ground_state": {"method": "r²SCAN+rVV10", "program": "our DFT code", "energy_above_hull_meV_per_atom": 7, "magnetic_order": "none"}, "notes_on_the_results": {"notes": ["VASP then relaxed the perfect cell and three of the defect's structures in HSE06, on the same lattice but without dispersion forces. The perfect cell's atoms moved by up to 0.01 Å, which gained 0.00 eV, and the defect's structures were given the same moves beforehand. The valence-band top is the perfect cell's highest level, moved by r²SCAN's step from its k-point to the true top. The gap of 1.40 eV is HSE06's by our DFT code on r²SCAN's structure, plus the 0.01 eV by which relaxing widened it at the cell's k-point. These values leave out spin–orbit coupling, which narrows the ground state's gap by 0.25 eV.", "With r²SCAN+rVV10, VASP also relaxed the states that are stable or nearly so in a larger supercell, of 128 atoms whose images lie 18.3 Å apart, and corrected them likewise. That changed their energies by +0.02 eV at +1, 0.00 eV at 0 and +0.02 eV at −1. HSE06 wasn't run in that cell, and its energies at those charges are given the same changes.", "As the Fermi level rises through the gap, the defect's charge goes from +1 to −1. (+1/−1) lies 1.30 eV above the valence-band top and 0.10 eV below the conduction-band bottom. It takes more than one electron at once, but there the charge 0 lies 0.09 eV higher by a hydrogen-like estimate, so near that a negative U isn't shown.", "Counting from the valence-band top, the study from r²SCAN+rVV10's energies, in HSE06's gap of 1.39 eV on r²SCAN's structure, has (+1/−1) at 1.10 eV.", "At a charge of +1, it has 1 Se at 1.48 Å, and one Cd atom has moved 0.9 Å away from it. At a charge of −1, it has 2 Cd at 1.95 to 1.99 Å.", "The defect's own relaxation in HSE06 gained 0.01 eV at +1, 0.03 eV at 0 and 0.01 eV at −1.", "From H₂ gas at 1000 K and 1 bar, whatever else that would form, H⁺ costs 0.86 eV with the Fermi level at the valence-band top.", "The level (+1/−1) lies so near the conduction-band bottom that the charge −1 may not be stable.", "The remaining notes are on the crystal's structure and ground state.", "The ground state's band edges weren't searched for again with spin–orbit coupling, so its gap with that may be too wide."]}, "run_times": {"this_property": ["Our DFT code, r²SCAN single point, 2 runs (16 atoms): 13 s (16 k-points) and 24 s (4×4×4 k-mesh) on 4 vCPUs (AMD EPYC).", "Our DFT code, r²SCAN single point with band energies, 3 runs (16 atoms): from 15 s (16 k-points, bands at 2 k-points) to 37 s (16 k-points, bands at 22 k-points) on 4 vCPUs (AMD EPYC), summing to 67 s.", "Our DFT code, HSE06 single point with band energies (16 atoms, 3×3×3 k-mesh, bands at 1 k-point): 1.8 min on 16 vCPUs (AMD EPYC).", "Our DFT code, r²SCAN DFPT Γ-point phonons, permittivity and Born charges with their ground state (16 atoms, 4×4×4 k-mesh, 6×6×6 k-mesh for the density and further k-points of its own for the field's response): 3.1 min on 16 vCPUs (AMD EPYC).", "pydefect, finite-size charge corrections, 22 runs: 2 to 4 s each on 4 vCPUs, summing to 48 s.", "Its runs, timed or not, include those on the perfect crystal, and the semilocal search for the defect's structures."]}}